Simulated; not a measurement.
{"formula": "PdPt2F9", "space_group": "C2", "property": "electric field gradients and quadrupole couplings", "method": {"name": "r²SCAN", "program": "dft", "known_error": "In our tests on 74 crystals, none a known magnet or with a U, 83 quadrupole couplings lay typically 10% from the measured ones, but small ones can be far off, and in four salts with nearly degenerate d orbitals Fe's Mössbauer splittings were mostly 1.6 to 3 times too large."}, "notes": ["The gradients are for atoms at rest. Vzz is the tensor's principal value of largest size. A site's number counts its element's sites in the structure's order.", "Spin–orbit coupling is left out, which can move the gradients at and beside Pt. In our tests it moved some heavy elements' by next to nothing, and Bi's in Bi₂Se₃ by over half.", "The gradients are those of the magnetic state, whose order, uneven filling of the orbitals or slight distortion can give a site a gradient or an asymmetry that the structure's symmetry forbids. Where it makes a site's atoms differ, the largest is given.", "The remaining notes are on the crystal's structure and ground state.", "r²SCAN can choose the wrong magnetic order, or give one to a crystal that really has none."], "caution": "Some of these results are doubtful; see the notes after them.", "structure": {"cell": {"a": 8.876, "b": 4.937, "c": 7.529, "beta": 92.91}, "sites": [["Pd", "2a", 0, 0, 0], ["Pt", "4c", 0.1709, 0.465, 0.6525], ["F", "2b", 0, 0.2999, 0.5], ["F", "4c", 0.0334, 0.6393, 0.8066], ["F", "4c", 0.1651, 0.1158, 0.2007], ["F", "4c", 0.1688, 0.7977, 0.4986], ["F", "4c", 0.1701, 0.1524, 0.8052]], "relaxed_in": "r²SCAN", "starting_structure": "a calculated one, made by putting other elements into a structure from the Materials Project or the Crystallography Open Database and relaxing it with the learned potential PET-OMat"}, "values": {"sites": {"Pd": {"Vzz_1e21_V_per_m2": null}, "Pt": {"Vzz_1e21_V_per_m2": null}, "F1": {"Vzz_1e21_V_per_m2": 21.1, "asymmetry": 0.56, "Vzz_axis": "at 24° to its shortest bond (to Pt)"}, "F2": {"Vzz_1e21_V_per_m2": 28.0, "asymmetry": 0.07, "Vzz_axis": "towards a neighbouring Pt"}, "F3": {"Vzz_1e21_V_per_m2": 25.2, "asymmetry": 0.26, "Vzz_axis": "towards a neighbouring Pt"}, "F4": {"Vzz_1e21_V_per_m2": 20.3, "asymmetry": 0.59, "Vzz_axis": "at 23° to its shortest bond (to Pt)"}, "F5": {"Vzz_1e21_V_per_m2": 25.5, "asymmetry": 0.17, "Vzz_axis": "towards a neighbouring Pt"}}}, "ground_state": {"method": "r²SCAN", "program": "dft", "energy_above_hull_meV_per_atom": 79, "magnetic_order": "antiferromagnetic", "kind_of_order_is_decided_in_this_method": false}, "notes_on_the_results": {"notes": ["In 10²¹ V/m², Vzz comes out as +22.1 (asymmetry 0.38) at Pd and +4.5 (asymmetry 0.83) at Pt. That isn't given as a value, since it's what is left of large parts that cancel, on which our codes have disagreed.", "By Löwdin's projections, F2's p orbital along the axis of Vzz holds 1.58 electrons, and the two across it 1.98 each on average; F3's p orbital along the axis of Vzz holds 1.61 electrons, and the two across it 1.96 each on average; F5's p orbital along the axis of Vzz holds 1.60 electrons, and the two across it 1.97 each on average. These counts move charge from anions to cations, so they compare only between sites with like neighbours, and to about 0.03 electron. In our tests such counts followed large changes of a gradient, but not always those of about 10%.", "Where the asymmetry is near 1, Vzz's sign and axis say little.", "The remaining notes are on the crystal's structure and ground state.", "The crystal's relaxation began in space group P321 with 12 atoms in the primitive cell, and didn't keep that symmetry.", "The magnetic order is undecided, since the states that were compared may fill their orbitals differently.", "Against the structure on which the magnetic orders were first compared, the lowest one's relaxation strains the crystal by up to 4.7% and shifts atoms by up to 0.24 Å.", "Without a U, the gap in r²SCAN of a compound with moments on an open d shell can be several times too narrow."]}, "run_times": {"this_property": ["r²SCAN single point with electric field gradients (24 atoms, 400 k-points, spin-polarised): 1.8 min on 16 vCPUs (AMD EPYC).", "r²SCAN single point (24 atoms, 400 k-points, spin-polarised): 2.5 min on 16 vCPUs (AMD EPYC).", "Together these used 69 vCPU-minutes."]}}